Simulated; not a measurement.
{"formula": "LaAgSe2", "space_group": "R-3m", "property": "orbital make-up of the electronic states", "method": {"name": "r²SCAN+rVV10, with Löwdin's projections of the states", "program": "our DFT code", "known_error": "In our tests on 61 crystals, our DFT code and VASP agreed within 0.05 eV on a centre and 1 point on a share nine times in ten, but another choice of orbitals often changes a share by 10 to 60% of itself, and typically moves a centre by 0.1 eV, or by 0.3 for an early metal's d and 0.7 for a metal's p."}, "notes": ["Our DFT code projects the states on free atoms' orbitals, made orthogonal by Löwdin's method, and our own script averages over energy, so counts and shares are approximate.", "A shell's centre is the mean energy of the middle 80% of its filled states, over all its element's atoms, and its marks are the means around their 10% and 90% points. Its count includes its share of the bonds, so a formally empty shell has one too.", "Energies are from the valence-band top, and states are counted down to −12 eV, or −17 for La 5d and Se 4p. A shell may have gaps between its marks, so its centre is a mean and needn't be a level. Weight in a distant band can pull a mark far out, and the centre too.", "The shares of the highest filled and the lowest empty state are means over any states that are degenerate with them. Those within 0.3 eV can differ, since a flatter band nearby can outweigh that state.", "The rest of the states lies in shells that aren't named, such as most elements' outer s, or in no orbital, as between the atoms. Most metals' empty p shells aren't projected on, so their neighbours' counts and shares take in part of that weight.", "The d shell of La is wide enough to take in part of the neighbours' states, so its weight in the filled states can be too high.", "The f shell of La is empty in the free atom, so its count is mixed in from other states, and its weight in the filled states depends much on the projection.", "r²SCAN puts the empty f levels of La too low, so their share of the lowest empty states can be too high.", "These states are calculated without spin–orbit coupling, which would split Se 4p.", "The remaining notes are on the crystal's structure and ground state.", "r²SCAN+rVV10 puts Cu's and Ag's filled d levels too high, so such a compound's gap is typically 0.6 to 1.1 eV too narrow, and can close."], "structure": {"cell": {"a": 4.384, "c": 18.464}, "sites": [["Ag", "3a", 0, 0, 0], ["La", "3b", 0, 0, 0.5], ["Se", "6c", 0, 0, 0.2537]], "relaxed_in": "r²SCAN+rVV10", "starting_structure": "a calculated one from the Alexandria database"}, "values": {"filled_shells": {"Ag 4d": {"electrons_per_atom": 9.9, "centre_eV": -3.1, "lower_mark_eV": -3.8, "upper_mark_eV": -1.5}, "La 5d": {"electrons_per_atom": 1.8, "centre_eV": null, "lower_mark_eV": null, "upper_mark_eV": -0.8}, "La 4f": {"electrons_per_atom": 0.2, "centre_eV": -1.15, "lower_mark_eV": -3.6, "upper_mark_eV": -0.2}, "Se 4p": {"electrons_per_atom": 4.7, "centre_eV": -2.15, "lower_mark_eV": -3.9, "upper_mark_eV": -0.4}}, "shares_within_0.3_eV_of_the_valence_band_top_percent": {"Se 4p": 71, "Ag 4d": 18, "La 4f": 5, "La 5d": 3, "the rest": 3}, "shares_within_0.3_eV_of_the_conduction_band_bottom_percent": {"La 5d": 68, "La 4f": 12, "Se 4p": 8, "Ag 4d": 2, "the rest": 9}, "shares_of_the_highest_filled_state_percent": {"Se 4p": 76, "Ag 4d": 16, "La 4f": 6, "La 5d": 1, "the rest": 2}, "shares_of_the_lowest_empty_state_percent": {"La 5d": 80, "Se 4p": 8, "Ag 4d": 5, "the rest": 7}}, "ground_state": {"method": "r²SCAN+rVV10", "program": "our DFT code", "energy_above_hull_meV_per_atom": 85, "magnetic_order": "none"}, "notes_on_the_results": {"notes": ["Part of La 5d lies far down, among the s bands, which pull its lower mark down to −11.2 eV, and can pull its centre too, which comes out at −3.23 eV, so neither is given as a value.", "The remaining notes are on the crystal's structure and ground state.", "Another structure of this formula, one built by analogy with a form of LaCuSe₂, in space group P2_1/c, lies 85 meV per atom below the crystal."]}, "run_times": {"this_property": ["Our DFT code, r²SCAN+rVV10 single point with density of states (4 atoms, 7×7×7 k-mesh, 15×15×15 k-mesh for the density of states): 11 s on 16 vCPUs (Intel Xeon)."]}}